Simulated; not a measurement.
{"material": "Nb₃Ir on Si(001)", "family": "metallic compounds on silicon and germanium", "design": {"semiconductor": "Si", "face": "(001)", "contact": "Nb3Ir"}, "name": "Nb₃Ir on Si(001)", "semiconductor": "Si", "semiconductor_face": "(001)", "contact": "Nb3Ir", "contact_structure": "relaxed from COD 4124664", "contact_space_group": "Pm-3n", "spin": "none, so any magnetic order is left out", "terminating_element": null, "segregated_element": null, "method": "Periodic cells of alternating semiconductor and contact, each with two interfaces and its own orientation of the contact, which takes the strain. The learned potential PET-MAD chose each cell's endings and arrangement. Our DFT code then relaxed all but the semiconductor's middle in r²SCAN (PAW, 480 eV). A barrier joins r²SCAN's Fermi level to the bulk's HSE06 band edges through the electrostatic potential in that middle, with spin–orbit coupling in the valence edge. It and the interface energy are means of the cell's two interfaces. The interface energy is against the bulk semiconductor and the strained contact, whose strain energy is the learned potential's, at the chemical potentials given, which are in the middle of any range that is left free, and against the pure element for any added atoms. That with no reservoir has each cell at the potentials that favour it least, of those that the two crystals allow. A relaxation has settled once its forces are under 0.12 eV/Å and the next step promises under 0.03 eV, or once they are under 0.35 eV/Å and two steps have gained under 0.03 eV.", "check_against_measurements": {"summary": "This method failed its comparison with measurements on such contacts. Against published barriers of 12 compound contacts on Si and Ge, half of them sputtered nitrides and most with one reading, it was 0.30 eV off (root mean square). The difference between two contacts was 0.36 eV off, which is worse than the 0.26 eV of predicting none, and had the right sign in only 7 of 18 pairs that differ by 0.2 eV or more. Three of the nitrides, including the worst miss, had an amorphous layer at the interface, which the calculation lacks, but it fails without them too. SiGe and interface energies are unchecked. So these values are this method's, and aren't known to be a real contact's.", "properties": {}}, "notes": ["every interface is clean and at 0 K; the search lets the outer 3 to 4 Å of each crystal mix, which for a reactive metal can take up most or all of the contact, as that may be only 11 Å thick", "the search is short and can miss the lowest arrangement, and the barriers have no image lowering or band bending", "the k-mesh is shifted to leave out the zone's centre, so states at a band's very edge aren't sampled; a negative barrier means that the Fermi level lies in the band, and its size is rough", "VASP supplied the band edges' small steps from the k-mesh to the true extrema, and the spin–orbit shift"], "caution": "Some of these results are doubtful; see the notes after them.", "electron_barrier_eV": 0.53, "hole_barrier_eV": 0.59, "hse06_band_gap_eV": 1.12, "interface_energy_J_per_m2": 0.09, "interface_energy_with_no_reservoir_J_per_m2": 0.36, "values_are": "means over the cells", "cells_without_a_result": 0, "barrier_standard_error_eV": 0.22, "barrier_standard_error_is": "from the difference between a cell's two interfaces", "chemical_potentials_against_the_elements_eV": {"Si": 0.0, "Nb": -0.33, "Ir": -0.98}, "cells": [{"contact_face": "(210)", "contact_strains_percent": [5.6, -5.5], "area_angstrom2": 59.2, "formula": "Ir13Nb33Si70", "electron_barrier_eV": 0.53, "hole_barrier_eV": 0.59, "interface_energy_J_per_m2": 0.09, "rough_electron_barriers_at_the_semiconductors_upper_and_lower_faces_from_the_field_in_its_middle_eV": [0.74, 0.31], "k_mesh": [6, 4, 1], "largest_force_eV_per_angstrom": 0.105, "relaxation_settled": true, "thickest_mixed_layer_angstrom": 2.4, "contact_atoms": 46, "contact_atoms_over_3.6_angstrom_from_the_semiconductors": 21, "structure_from_the_learned_potential": {"lattice_angstrom": [[3.846, 3.846, 0.0], [-7.693, 7.693, 0.0], [-2.814, 1.455, 35.947]], "species": ["Nb", "Ir", "Nb", "Nb", "Nb", "Nb", "Nb", "Ir", "Si", "Nb", "Ir", "Nb", "Nb", "Nb", "Nb", "Si", "Si", "Ir", "Si", "Si", "Si", "Si", "Si", "Si", "Si", "Si", "Si", "Si", "Si", "Si", "Si", "Si", "Si", "Si", "Si", "Si", "Si", "Si", "Si", "Si", "Si", "Si", "Si", "Si", "Si", "Si", "Si", "Si", "Si", "Si", "Si", "Si", "Si", "Si", "Si", "Si", "Si", "Si", "Si", "Si", "Si", "Si", "Si", "Si", "Si", "Si", "Si", "Si", "Si", "Si", "Si", "Si", "Si", "Si", "Si", "Si", "Si", "Si", "Si", "Si", "Ir", "Si", "Si", "Si", "Nb", "Nb", "Si", "Ir", "Nb", "Nb", "Si", "Ir", "Nb", "Nb", "Nb", "Nb", "Ir", "Nb", "Nb", "Ir", "Nb", "Nb", "Nb", "Ir", "Nb", "Nb", "Nb", "Ir", "Nb", "Nb", "Nb", "Ir", "Nb", "Nb", "Nb", "Ir"], "cartesian_positions_angstrom": [[1.436, 6.1, -15.196], [0.252, 3.328, -14.608], [-1.75, 5.255, -14.544], [-5.536, 9.156, -14.531], [-2.638, 8.132, -14.455], [-4.553, 6.214, -14.422], [2.978, 4.516, -14.012], [-0.158, 7.542, -13.388], [0.412, 5.124, -12.974], [-3.178, 10.67, -12.776], [-4.407, 7.984, -12.289], [-1.394, 3.14, -12.254], [1.333, 2.209, -12.096], [-2.374, 5.862, -11.968], [-1.635, 8.919, -11.474], [2.947, 4.491, -11.35], [0.219, 7.262, -10.956], [0.592, 4.858, -10.646], [-4.044, 9.637, -10.432], [-4.169, 6.905, -10.221], [-0.004, 2.551, -9.898], [-1.613, 4.619, -9.706], [-1.936, 6.998, -9.593], [-2.082, 9.701, -8.919], [-5.729, 9.658, -8.803], [1.917, 5.569, -8.788], [-1.973, 3.712, -7.549], [-5.817, 7.724, -7.527], [-1.916, 7.85, -7.449], [2.004, 3.775, -7.361], [0.049, -0.001, -6.058], [-0.021, 3.835, -6.159], [0.011, 7.715, -6.138], [-3.876, 7.683, -6.156], [0.0, 1.923, -4.76], [0.0, 5.77, -4.76], [-3.846, 5.77, -4.76], [-3.846, 9.616, -4.76], [-5.77, 5.77, -3.4], [1.923, 1.923, -3.4], [-1.923, 1.923, -3.4], [-1.923, 5.77, -3.4], [-5.77, 7.693, -2.04], [1.923, 3.846, -2.04], [-1.923, 3.846, -2.04], [-1.923, 7.693, -2.04], [0.0, 7.693, -0.68], [-3.846, 7.693, -0.68], [0.0, 0.0, -0.68], [0.0, 3.846, -0.68], [-3.846, 5.77, 0.68], [-3.846, 9.616, 0.68], [0.0, 1.923, 0.68], [0.0, 5.77, 0.68], [-1.923, 1.923, 2.04], [-1.923, 5.77, 2.04], [-1.923, 9.616, 2.04], [-5.77, 9.616, 2.04], [-1.923, 3.846, 3.4], [-1.923, 7.693, 3.4], [-5.77, 7.693, 3.4], [1.923, 3.846, 3.4], [0.0, 0.0, 4.76], [0.0, 3.846, 4.76], [-3.846, 3.846, 4.76], [-3.846, 7.693, 4.76], [-0.04, 1.946, 6.193], [0.042, 5.75, 6.134], [-3.811, 5.768, 6.132], [-3.885, 9.616, 6.057], [-1.979, 9.619, 7.373], [-5.736, 9.608, 7.482], [-1.858, 5.706, 7.497], [-1.968, 2.006, 7.629], [-1.862, 7.714, 8.701], [-5.705, 7.648, 8.788], [2.073, 3.815, 8.833], [-2.201, 3.953, 9.108], [-3.744, 6.871, 9.792], [-7.534, 7.732, 10.232], [-4.247, 4.562, 10.431], [0.633, 3.543, 10.645], [-0.175, 6.018, 10.998], [-2.976, 9.024, 11.173], [-1.741, 3.874, 11.749], [-5.256, 7.442, 11.849], [1.805, 5.113, 12.026], [0.329, 1.652, 12.056], [-2.451, 6.591, 12.189], [-4.775, 10.528, 12.466], [-4.343, 4.669, 12.809], [0.063, 6.074, 13.46], [-3.083, 9.082, 13.827], [0.676, 3.57, 14.31], [-6.099, 8.283, 14.307], [-2.188, 4.486, 14.442], [-4.192, 6.439, 14.463], [-1.207, 1.631, 14.472], [-1.514, 7.545, 15.088], [-4.538, 10.624, 15.52], [0.087, 6.001, 16.243], [0.861, 1.418, 16.691], [-5.917, 6.222, 16.749], [-1.039, 3.319, 16.765], [-4.0, 8.138, 16.748], [-2.985, 5.231, 16.779], [1.647, 4.436, 17.291], [-1.455, 7.544, 17.921], [-4.526, 10.617, 18.539], [-3.758, 6.003, 19.038], [-2.738, 3.092, 19.058], [-5.677, 7.913, 19.078], [-0.827, 5.02, 19.068], [0.137, 2.11, 19.125], [-2.978, 9.069, 19.636], [1.66, 4.421, 20.254]]}, "structure_relaxed_in_r2scan": {"lattice_angstrom": [[3.846, 3.846, 0.0], [-7.693, 7.693, 0.0], [-2.777, 1.383, 35.935]], "species": ["Nb", "Ir", "Nb", "Nb", "Nb", "Nb", "Nb", "Ir", "Si", "Nb", "Ir", "Nb", "Nb", "Nb", "Nb", "Si", "Si", "Ir", "Si", "Si", "Si", "Si", "Si", "Si", "Si", "Si", "Si", "Si", "Si", "Si", "Si", "Si", "Si", "Si", "Si", "Si", "Si", "Si", "Si", "Si", "Si", "Si", "Si", "Si", "Si", "Si", "Si", "Si", "Si", "Si", "Si", "Si", "Si", "Si", "Si", "Si", "Si", "Si", "Si", "Si", "Si", "Si", "Si", "Si", "Si", "Si", "Si", "Si", "Si", "Si", "Si", "Si", "Si", "Si", "Si", "Si", "Si", "Si", "Si", "Si", "Ir", "Si", "Si", "Si", "Nb", "Nb", "Si", "Ir", "Nb", "Nb", "Si", "Ir", "Nb", "Nb", "Nb", "Nb", "Ir", "Nb", "Nb", "Ir", "Nb", "Nb", "Nb", "Ir", "Nb", "Nb", "Nb", "Ir", "Nb", "Nb", "Nb", "Ir", "Nb", "Nb", "Nb", "Ir"], "cartesian_positions_angstrom": [[1.473, 6.145, -15.181], [0.273, 3.343, -14.604], [-1.755, 5.277, -14.512], [-5.533, 9.154, -14.516], [-2.653, 8.146, -14.445], [-4.554, 6.194, -14.414], [2.974, 4.508, -14.017], [-0.137, 7.539, -13.424], [0.401, 5.118, -12.968], [-3.139, 10.664, -12.753], [-4.34, 7.929, -12.33], [-1.368, 3.139, -12.222], [1.36, 2.189, -12.073], [-2.289, 5.834, -11.933], [-1.588, 8.918, -11.428], [3.006, 4.472, -11.343], [0.216, 7.239, -11.005], [0.653, 4.877, -10.66], [-4.043, 9.541, -10.47], [-4.193, 6.953, -10.18], [0.012, 2.582, -9.894], [-1.519, 4.66, -9.674], [-1.974, 7.011, -9.551], [-2.128, 9.673, -8.919], [-5.692, 9.668, -8.816], [1.951, 5.583, -8.782], [-1.969, 3.723, -7.552], [-5.814, 7.723, -7.547], [-1.945, 7.849, -7.415], [2.006, 3.785, -7.36], [0.055, -0.003, -6.061], [-0.024, 3.833, -6.158], [0.008, 7.723, -6.138], [-3.898, 7.68, -6.141], [0.0, 1.923, -4.76], [0.0, 5.77, -4.76], [-3.846, 5.77, -4.76], [-3.846, 9.616, -4.76], [-5.77, 5.77, -3.4], [1.923, 1.923, -3.4], [-1.923, 1.923, -3.4], [-1.923, 5.77, -3.4], [-5.77, 7.693, -2.04], [1.923, 3.846, -2.04], [-1.923, 3.846, -2.04], [-1.923, 7.693, -2.04], [0.0, 7.693, -0.68], [-3.846, 7.693, -0.68], [0.0, 0.0, -0.68], [0.0, 3.846, -0.68], [-3.846, 5.77, 0.68], [-3.846, 9.616, 0.68], [0.0, 1.923, 0.68], [0.0, 5.77, 0.68], [-1.923, 1.923, 2.04], [-1.923, 5.77, 2.04], [-1.923, 9.616, 2.04], [-5.77, 9.616, 2.04], [-1.923, 3.846, 3.4], [-1.923, 7.693, 3.4], [-5.77, 7.693, 3.4], [1.923, 3.846, 3.4], [0.0, 0.0, 4.76], [0.0, 3.846, 4.76], [-3.846, 3.846, 4.76], [-3.846, 7.693, 4.76], [-0.052, 1.956, 6.195], [0.033, 5.744, 6.126], [-3.828, 5.773, 6.125], [-3.891, 9.622, 6.045], [-1.999, 9.623, 7.364], [-5.74, 9.642, 7.47], [-1.872, 5.711, 7.486], [-1.99, 2.036, 7.64], [-1.852, 7.718, 8.686], [-5.709, 7.674, 8.764], [2.09, 3.848, 8.845], [-2.283, 3.994, 9.097], [-3.761, 6.864, 9.754], [-7.506, 7.812, 10.259], [-4.311, 4.617, 10.466], [0.73, 3.501, 10.705], [-0.118, 6.08, 11.044], [-2.948, 9.047, 11.17], [-1.671, 3.893, 11.696], [-5.198, 7.473, 11.841], [1.848, 5.149, 12.022], [0.365, 1.643, 12.135], [-2.436, 6.569, 12.188], [-4.765, 10.516, 12.402], [-4.278, 4.6, 12.817], [0.081, 6.034, 13.492], [-3.06, 9.068, 13.83], [0.694, 3.511, 14.343], [-6.051, 8.228, 14.332], [-2.142, 4.404, 14.433], [-4.16, 6.383, 14.462], [-1.173, 1.545, 14.483], [-1.53, 7.478, 15.092], [-4.524, 10.561, 15.533], [0.11, 5.948, 16.237], [0.892, 1.356, 16.696], [-5.866, 6.164, 16.764], [-1.004, 3.261, 16.762], [-3.954, 8.084, 16.752], [-2.962, 5.178, 16.76], [1.679, 4.375, 17.318], [-1.408, 7.489, 17.925], [-4.496, 10.548, 18.531], [-3.706, 5.946, 19.058], [-2.71, 3.026, 19.063], [-5.655, 7.847, 19.079], [-0.806, 4.951, 19.056], [0.161, 2.042, 19.112], [-2.939, 9.001, 19.639], [1.713, 4.365, 20.262]]}}], "notes_on_the_results": {"notes": ["in its cell the two crystals have mixed, so the interface isn't abrupt: the barrier there is that of the mixed layer found, and not of the contact's own crystal and face, and the interface energy includes the heat of that reaction, as far as this thin cell and short search let it go", "the search could add or remove atoms at the chemical potentials given, as if from a reservoir, and the interface energy includes what that gained; had the two crystals been their only source, with pure elements left over, the same cells would give 0.36 J/m², or less if those elements reacted in turn"]}, "run_times": ["structure search with the learned potential PET-MAD, 2 runs (108 to 116 atoms): 1,156 to 1,180 s each on 16 vCPUs (AMD EPYC).", "r²SCAN relaxation in our DFT code (116 atoms): 173 s on 16 vCPUs (AMD EPYC).", "r²SCAN single point in our DFT code (116 atoms): 404 s on 16 vCPUs (AMD EPYC)."]}